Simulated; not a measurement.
{"material": "amorphous SiO₂/largely crystalline HfO₂ with an oxide layer of 75% Ac and 25% Ce", "family": "dipole layers between amorphous silica and largely crystalline hafnia", "design": {"dopant": "Ac", "codopant": "Ce", "share": 25}, "added_cations_1e14_per_cm2": {"Ac": 5.44, "Ce": 1.81}, "method": "Learned potentials made this structure. NEP89 quenched the two films, and PET-MAD relaxed them, and then, with every mass set to 25 u, melted the middle of the stack at 5000 K, held it at 3200 K for 4.5 ps, cooled it to 1400 K in 9 ps and then to 100 K, and relaxed it. r²SCAN at 500 eV (PAW, Γ point, dipole correction) then relaxed it for up to 12 steps, towards 0.12 eV/Å. Atoms tagged 0 stayed where the potentials put them, and those tagged 2 moved as one body. The undoped stacks' and crystalline oxides' values were calculated beforehand in the DFT code, with the same PAW files. A threshold shift is the vacuum step of a blank, which is the same stack with a layer of HfO₂, less this stack's.", "check_against_measurements": "This method missed its check: for six elements, differences between mean shifts were 0.32 V off, where 0.25 was allowed and predicting no change gives 0.44. That supports a large change's direction, and not its size. The other quantities are unchecked. No measured shift was compared for Ac. No measured shift was compared for Ce.", "limits": "There is no silicon channel, gate metal or fixed charge, and the layer was put at the interface by hand. The potentials have no explicit long-range electrostatics. PET-MAD's energies favour large dipoles more than r²SCAN's do, so it probably exaggerates differences between layers. The slab's free faces can set its gap. The melt's height is fixed by an assumed volume for each oxide, which the added thickness mostly repeats.", "note": "This is one small glass. Its step scatters from glass to glass by 0.6 to 1.2 V, depending on the layer, so only the mean of many is a prediction. A state's shares are as the DFT code divides it among the atoms, and another division would give other shares.", "zero_of_the_shifts": "The blank only adds HfO₂ to HfO₂, which should shift nothing, yet its vacuum step lies 0.26 ± 0.05 V from that of the stack with no layer, for an unknown cause. So the zero of these shifts is unsure by about that much, and those from the blank were mostly more negative than the measured ones.", "threshold_shift_of_all_cells_V": {"mean": -0.518, "standard_error": 0.067, "cells": 126, "mean_from_the_stack_with_no_layer": -0.249}, "r2SCAN": {"vacuum_step_hafnia_less_silica_eV": -0.716, "slab_gap_eV": 1.334, "highest_filled_state_shares": {"O": 0.94, "Si": 0.02, "Hf": 0.0, "Ac": 0.03, "Ce": 0.01}, "lowest_empty_state_shares": {"O": 0.04, "Si": 0.0, "Hf": 0.0, "Ac": 0.0, "Ce": 0.96}, "threshold_shift_V": -0.08, "largest_force_left_eV_per_angstrom": 0.106, "dopants": {"Ac": {"effective_coordination_number": 5.61, "oxygen_bond_angstrom": 2.53, "share_of_its_oxygens_on_Si": 0.5, "share_of_its_oxygens_on_Hf": 0.46}, "Ce": {"effective_coordination_number": 4.56, "oxygen_bond_angstrom": 2.216, "share_of_its_oxygens_on_Si": 0.38, "share_of_its_oxygens_on_Hf": 0.5}}, "Si_O_Si_bridges": 39, "oxygens_on_one_Si": 18, "O_O_bonds": 0}, "structure_from_the_learned_potentials": {"cell_angstrom": [10.5, 10.5, 30.0], "elements": "O Si O O Si O O O Si O O O Si Si O O Si O O Si Si Si O O O O O O O Si Si O O Si O Si Si O Si O O O O O O O Si O O Si O Si O Si O Si O O O Si O O O Si O O Si Si O O O O O O Hf O O Hf O Hf O Hf O O Hf O O O O O O Hf O O Hf Hf O O Hf O Hf O O O O O O Hf Hf Hf O Hf O Hf Hf O Hf O O O O Hf O O O Hf Hf O O Hf O O O Hf O O Hf O O O Hf O O O Ac O O O O O O Ce O Ac O O Ce O Ac Ac O Ac Ac O O", "tags": "111010011110011110000000011011011100110100001000111110100110100100001011222122221211212122112121111122112111112221121122112212211222121112221221111111111111111111111", "positions_angstrom": [[1.744, 0.609, 18.667], [8.892, 6.987, 16.763], [5.976, 6.133, 9.324], [5.727, 4.44, 7.479], [4.504, 8.245, 11.814], [9.86, 3.636, 6.08], [4.069, 10.345, 7.818], [7.798, 7.686, 10.682], [9.23, 0.598, 11.314], [6.857, 3.696, 9.737], [0.464, 9.364, 14.297], [3.89, 1.062, 5.476], [5.192, 7.603, 6.264], [7.27, 2.131, 9.599], [3.243, 5.786, 9.387], [7.445, 5.913, 12.654], [1.568, 6.04, 9.476], [2.062, 2.992, 5.828], [9.553, 6.292, 6.238], [6.739, 4.906, 8.637], [4.602, 10.347, 6.273], [10.162, 10.208, 6.706], [0.714, 2.523, 8.016], [4.682, 3.587, 5.392], [3.867, 2.398, 7.734], [9.128, 8.473, 16.161], [1.771, 10.225, 12.073], [0.279, 1.008, 5.908], [8.697, 2.097, 8.807], [8.506, 8.633, 9.562], [3.622, 2.554, 6.115], [1.168, 4.681, 10.25], [7.75, 1.312, 10.979], [7.48, 7.494, 12.28], [6.201, 0.14, 6.441], [4.479, 6.776, 9.107], [4.953, 3.628, 15.12], [10.474, 1.483, 10.629], [4.22, 1.172, 8.76], [3.209, 1.009, 10.012], [7.399, 4.626, 5.504], [4.439, 8.884, 5.566], [8.222, 4.952, 7.951], [5.248, 6.187, 5.469], [5.798, 1.401, 9.276], [1.017, 6.368, 7.945], [5.783, 4.693, 5.887], [9.318, 7.638, 8.573], [0.254, 4.015, 15.66], [10.437, 4.089, 14.076], [4.374, 9.926, 11.848], [3.101, 0.439, 11.546], [9.302, 9.661, 10.57], [8.778, 4.847, 6.404], [5.979, 8.102, 12.512], [7.301, 9.563, 6.943], [8.658, 9.953, 6.164], [0.77, 2.844, 13.358], [3.66, 4.191, 14.32], [10.303, 7.266, 7.329], [6.52, 3.357, 12.618], [10.142, 0.188, 8.26], [4.367, 7.405, 7.634], [7.339, 4.48, 13.398], [7.586, 9.566, 8.546], [0.325, 8.695, 6.675], [10.347, 1.604, 9.027], [0.586, 2.57, 6.4], [0.756, 5.34, 13.413], [6.732, 8.081, 6.541], [1.252, 7.319, 10.377], [4.501, 7.954, 10.223], [8.751, 9.696, 22.594], [5.252, 6.973, 22.793], [1.753, 8.448, 24.179], [2.735, 10.304, 15.596], [3.494, 2.052, 24.603], [10.499, 0.611, 23.073], [5.245, 4.444, 22.596], [10.499, 5.86, 23.08], [6.354, 4.56, 14.779], [5.254, 8.447, 24.183], [3.54, 5.704, 20.958], [7.038, 0.444, 21.036], [7.0, 0.609, 23.08], [2.342, 2.867, 17.302], [6.998, 2.049, 24.608], [3.464, 0.381, 20.772], [0.002, 9.743, 24.546], [1.75, 6.973, 22.791], [7.635, 6.916, 17.864], [8.626, 3.063, 20.187], [1.749, 1.724, 22.787], [8.754, 7.796, 20.236], [8.746, 3.196, 24.184], [5.381, 10.184, 20.257], [5.192, 2.056, 15.036], [10.486, 9.21, 19.074], [0.065, 7.181, 19.526], [3.379, 1.718, 12.513], [1.746, 3.195, 24.18], [7.005, 9.743, 24.556], [8.813, 1.287, 19.258], [10.469, 0.357, 21.039], [3.502, 7.303, 24.603], [5.39, 7.214, 16.052], [0.189, 5.752, 20.924], [3.468, 7.052, 19.303], [3.285, 1.814, 18.645], [8.879, 9.798, 14.619], [10.498, 2.048, 24.604], [3.5, 5.86, 23.078], [8.751, 6.974, 22.792], [5.294, 4.465, 20.487], [1.719, 4.41, 20.481], [8.749, 1.726, 22.791], [1.59, 9.994, 20.358], [3.541, 3.29, 19.989], [3.504, 9.745, 24.554], [0.003, 7.301, 24.607], [8.74, 3.947, 18.542], [8.736, 9.99, 20.239], [5.257, 9.694, 22.598], [5.25, 1.722, 22.794], [10.052, 0.731, 15.66], [8.753, 8.447, 24.181], [6.999, 5.859, 23.081], [6.812, 5.815, 20.961], [5.315, 5.887, 18.788], [3.499, 0.61, 23.077], [6.99, 4.491, 24.557], [1.756, 9.694, 22.593], [4.843, 4.245, 16.645], [5.246, 3.197, 24.182], [6.993, 9.335, 19.154], [0.378, 3.094, 20.016], [6.336, 5.72, 16.652], [8.74, 4.446, 22.599], [7.004, 7.299, 24.608], [1.746, 4.444, 22.597], [6.838, 7.323, 19.64], [10.492, 4.491, 24.554], [3.495, 4.494, 24.554], [8.847, 3.971, 13.75], [10.351, 2.335, 17.526], [4.821, 0.509, 18.414], [1.959, 5.662, 18.822], [3.363, 7.479, 12.604], [1.893, 7.993, 20.209], [10.276, 6.694, 17.583], [6.617, 3.088, 20.283], [1.351, 0.82, 14.119], [1.677, 7.326, 15.451], [2.524, 4.09, 12.062], [6.945, 10.237, 14.826], [8.58, 8.265, 13.184], [1.208, 8.888, 16.546], [4.965, 8.207, 20.128], [6.055, 1.128, 13.032], [4.955, 9.535, 16.323], [3.18, 8.186, 17.683], [2.332, 5.157, 16.287], [0.947, 7.71, 12.621], [9.259, 0.536, 12.909], [8.239, 5.916, 15.78]]}, "structure_after_r2SCAN": {"cell_angstrom": [10.5, 10.5, 30.0], "elements": "O Si O O Si O O O Si O O O Si Si O O Si O O Si Si Si O O O O O O O Si Si O O Si O Si Si O Si O O O O O O O Si O O Si O Si O Si O Si O O O Si O O O Si O O Si Si O O O O O O Hf O O Hf O Hf O Hf O O Hf O O O O O O Hf O O Hf Hf O O Hf O Hf O O O O O O Hf Hf Hf O Hf O Hf Hf O Hf O O O O Hf O O O Hf Hf O O Hf O O O Hf O O Hf O O O Hf O O O Ac O O O O O O Ce O Ac O O Ce O Ac Ac O Ac Ac O O", "tags": "111010011110011110000000011011011100110100001000111110100110100100001011222122221211212122112121111122112111112221121122112212211222121112221221111111111111111111111", "positions_angstrom": [[1.701, 0.976, 18.614], [8.835, 7.279, 16.729], [5.971, 6.126, 9.326], [5.727, 4.44, 7.479], [4.478, 8.338, 11.755], [9.86, 3.636, 6.08], [4.069, 10.345, 7.818], [7.799, 7.733, 10.672], [9.21, 0.659, 11.296], [6.844, 3.691, 9.725], [0.405, 9.572, 14.278], [3.89, 1.062, 5.476], [5.192, 7.603, 6.264], [7.264, 2.133, 9.576], [3.24, 5.802, 9.422], [7.311, 6.097, 12.65], [1.548, 6.099, 9.484], [2.062, 2.992, 5.828], [9.553, 6.292, 6.238], [6.739, 4.906, 8.637], [4.602, 10.347, 6.273], [10.162, 10.208, 6.706], [0.714, 2.523, 8.016], [4.682, 3.587, 5.392], [3.867, 2.398, 7.734], [9.063, 8.784, 16.176], [1.676, 10.384, 12.036], [0.279, 1.008, 5.908], [8.684, 2.085, 8.78], [8.523, 8.659, 9.559], [3.622, 2.554, 6.115], [1.116, 4.754, 10.241], [7.723, 1.344, 10.97], [7.437, 7.657, 12.269], [6.201, 0.14, 6.441], [4.479, 6.776, 9.107], [4.944, 3.82, 15.155], [10.448, 1.536, 10.62], [4.22, 1.172, 8.76], [3.157, 1.072, 9.968], [7.399, 4.626, 5.504], [4.439, 8.884, 5.566], [8.222, 4.952, 7.951], [5.248, 6.187, 5.469], [5.787, 1.399, 9.278], [1.017, 6.368, 7.945], [5.783, 4.693, 5.887], [9.318, 7.638, 8.573], [0.238, 4.156, 15.554], [10.422, 4.285, 13.975], [4.259, 10.002, 11.799], [3.03, 0.553, 11.516], [9.299, 9.708, 10.575], [8.778, 4.847, 6.404], [5.969, 8.339, 12.427], [7.301, 9.563, 6.943], [8.658, 9.953, 6.164], [0.695, 3.034, 13.21], [3.651, 4.333, 14.317], [10.303, 7.266, 7.329], [6.496, 3.527, 12.597], [10.142, 0.188, 8.26], [4.367, 7.405, 7.634], [7.288, 4.664, 13.383], [7.586, 9.566, 8.546], [0.325, 8.695, 6.675], [10.347, 1.604, 9.027], [0.586, 2.57, 6.4], [0.794, 5.525, 13.38], [6.732, 8.081, 6.541], [1.274, 7.411, 10.342], [4.528, 8.0, 10.174], [8.684, 10.145, 22.524], [5.184, 7.422, 22.723], [1.685, 8.896, 24.109], [2.585, 10.64, 15.522], [3.426, 2.5, 24.533], [10.431, 1.06, 23.003], [5.178, 4.892, 22.526], [10.431, 6.308, 23.01], [6.335, 4.753, 14.775], [5.187, 8.895, 24.113], [3.476, 6.161, 20.898], [6.97, 0.847, 20.97], [6.932, 1.058, 23.01], [2.272, 3.252, 17.363], [6.93, 2.498, 24.538], [3.391, 0.834, 20.71], [-0.066, 10.191, 24.476], [1.682, 7.421, 22.721], [7.583, 7.206, 17.822], [8.587, 3.487, 20.135], [1.681, 2.172, 22.717], [8.676, 8.207, 20.149], [8.678, 3.644, 24.114], [5.314, 10.59, 20.201], [5.192, 2.243, 15.09], [10.421, 9.611, 19.013], [0.002, 7.583, 19.463], [3.349, 1.84, 12.456], [1.679, 3.644, 24.11], [6.938, 10.191, 24.486], [8.738, 1.695, 19.219], [10.395, 0.759, 20.976], [3.434, 7.752, 24.533], [5.351, 7.563, 16.022], [0.124, 6.184, 20.868], [3.404, 7.443, 19.218], [3.224, 2.21, 18.694], [8.809, 9.985, 14.577], [10.431, 2.497, 24.534], [3.432, 6.308, 23.008], [8.683, 7.422, 22.722], [5.236, 4.9, 20.422], [1.66, 4.832, 20.415], [8.681, 2.175, 22.721], [1.514, 10.394, 20.298], [3.476, 3.724, 20.004], [3.436, 10.194, 24.484], [-0.064, 7.749, 24.537], [8.708, 4.317, 18.474], [8.665, 10.4, 20.173], [5.19, 10.142, 22.528], [5.182, 2.171, 22.724], [10.022, 0.969, 15.571], [8.685, 8.895, 24.111], [6.932, 6.307, 23.011], [6.73, 6.275, 20.905], [5.246, 6.283, 18.723], [3.432, 1.058, 23.007], [6.922, 4.94, 24.487], [1.688, 10.143, 22.523], [4.816, 4.524, 16.639], [5.178, 3.646, 24.112], [6.913, 9.747, 19.065], [0.327, 3.499, 19.999], [6.27, 6.046, 16.586], [8.673, 4.894, 22.529], [6.936, 7.748, 24.538], [1.679, 4.893, 22.527], [6.768, 7.734, 19.548], [10.424, 4.94, 24.484], [3.427, 4.943, 24.484], [8.826, 4.23, 13.679], [10.302, 2.62, 17.482], [4.769, 0.958, 18.391], [1.899, 6.07, 18.76], [3.385, 7.484, 12.528], [1.839, 8.409, 20.119], [10.226, 7.026, 17.542], [6.573, 3.541, 20.254], [1.199, 1.058, 14.016], [1.591, 7.592, 15.367], [2.605, 4.312, 12.006], [6.901, 10.457, 14.76], [8.534, 8.433, 13.172], [1.173, 9.177, 16.47], [4.879, 8.632, 20.019], [5.946, 1.304, 12.97], [4.946, 9.978, 16.34], [3.09, 8.583, 17.592], [2.288, 5.424, 16.179], [0.925, 7.881, 12.607], [9.272, 0.682, 12.884], [8.188, 6.243, 15.711]]}, "run_times": ["melt and quench of 2 cells with the learned potential PET-MAD, 64 runs (165 atoms): 2,107 to 7,137 s each on 4 vCPUs (AMD EPYC, Intel Xeon).", "r²SCAN relaxation, 128 runs (165 atoms): 450 to 18,720 s each on 16 vCPUs (AMD EPYC, Intel Xeon).", "HSE06 single point, 4 runs (165 atoms): 809 to 3,202 s each on 16 vCPUs (AMD EPYC, Intel Xeon)."]}